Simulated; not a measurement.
{"formula": "Ni2Zn3Si", "space_group": "Fd-3m", "property": "electron–phonon coupling and superconductivity", "method": {"name": "Harmonic phonons and their coupling to the electrons by linear response in r²SCAN, without spin–orbit coupling, and then the isotropic Eliashberg equations, with an assumed μ* of 0.13, the conventional value (arXiv:cond-mat/9604124), which we take at the phonons' root mean square energy", "program": "dft", "known_error": "In our tests on 39 superconductors it gave 0.3 to 5.5 times the measured transition temperature, and typically 1.3 times, on 20 its λ was typically 1.5 times the value inferred from experiment, and a few metals that hardly superconduct, or don't, got transitions of up to 12 K."}, "notes": ["The mesh of phonons stands for a supercell 15 Å wide. The electrons' smearing of 0.4 eV, with which the phonons were calculated, can hide a weak charge-density wave. For the sums over the Fermi surface, the phonons and their coupling were interpolated onto a much denser mesh.", "A transition temperature of zero means that none was found down to 0.1 K."], "values": {"electron_phonon_coupling_lambda": 0.28, "lambda_by_the_element_that_moves": {"Ni": 0.09, "Zn": 0.15, "Si": 0.04}, "three_lowest_branches_share_of_lambda_percent": 8, "most_strongly_coupled_share_of_the_zone_that_gives_half_of_lambda_percent": 48, "superconducting_temperature_K": 0.0, "superconducting_temperature_at_other_mu_star_K": {"0.10": 0, "0.16": 0}, "superconducting_temperature_anisotropic_K": 0.0, "sommerfeld_coefficient_with_phonon_enhancement_mJ_per_K2_per_mol_of_formula_units": 5.3, "states_of_both_spins_at_fermi_level_per_eV_per_atom": 0.29, "plasma_energy_eV": 4.9, "root_mean_square_fermi_speed_1e6_m_per_s": 0.63, "coupling_weighted_logarithmic_mean_phonon_energy_meV": 19, "coupling_weighted_root_mean_square_phonon_energy_meV": 23, "lambda_times_mean_square_phonon_energy_meV2": 150, "phonon_energy_below_which_half_of_lambda_lies_meV": 18, "highest_phonon_energy_meV": 56}, "structure": {"origin_choice": 2, "cell": {"a": 10.591}, "sites": [["Ni", "32e", 0.2113, 0.2113, 0.2113], ["Zn", "48f", 0.4377, 0.125, 0.125], ["Si", "16c", 0, 0, 0]], "relaxed_in": "r²SCAN", "starting_structure": "a calculated one from the Materials Project"}, "ground_state": {"method": "r²SCAN", "program": "dft", "energy_above_hull_meV_per_atom": 0, "magnetic_order": "none"}, "notes_on_the_results": {"notes": ["With an eighth of the points on the mesh for the Fermi surface, λ comes out within 1%. The full mesh's density of states is within 3% of the converged one. The phonons' own mesh wasn't refined."]}, "run_times": {"this_property": ["r²SCAN single point, 2 runs (24 atoms): 9 s (3×3×3 k-mesh) and 25 s (7×7×7 k-mesh) on 4 vCPUs (AMD EPYC).", "r²SCAN relaxation (24 atoms, 5×5×5 k-mesh, 2 steps): 7 s on 16 vCPUs (AMD EPYC).", "r²SCAN DFPT electron–phonon coupling with its ground state, Boltzmann resistivity and Eliashberg equations (24 atoms, 4×4×4 k-mesh, 2×2×2 q-mesh, 12×12×12 fine k- and q-mesh): 32 min on 60 vCPUs (Intel Xeon).", "Together these used 32 vCPU-hours."]}}